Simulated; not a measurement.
{"formula": "Pr2Si2O7", "space_group": "P2_1/c", "property": "Bader charges", "method": {"name": "r²SCAN, with Bader's analysis of the density", "program": "our DFT code", "known_error": "In our tests on ten compounds of lanthanides with 4f in the core, our DFT code's charge on the lanthanide was 0.03 to 0.08 e higher than VASP's, and no other element's differed by more."}, "notes": ["Sites are numbered by element in the order of the structure's list, and are given only where an element's atoms differ by 0.05 e or more.", "A Bader charge is not an oxidation state: in a salt it's usually smaller, and in an alloy it also counts how the atoms share the space.", "Our own script averages the atoms' charges, and gives any maximum of the density on a bond between two like atoms of a non-metal or metalloid to those atoms.", "The remaining notes are on the crystal's structure and ground state.", "Pr is calculated as trivalent, with its 4f electrons held in the core, so their moment and levels are left out. Its PAW file is pslibrary's, regenerated with an added f projector that was set by agreement with VASP.", "Pr's filled 4f level can really lie above the anions' bands, and narrow the gap greatly.", "The gap in r²SCAN is usually too narrow, unless a real 4f level lies inside it."], "caution": "The crystal's structure or ground state is in some doubt; see the notes after the results.", "structure": {"cell": {"a": 5.425, "b": 8.727, "c": 14.139, "beta": 112.29}, "sites": [["Pr", "4e", 0.0188, 0.1894, 0.2681], ["Pr", "4e", 0.3478, 0.1066, 0.5893], ["Si", "4e", 0.2982, 0.7452, 0.0268], ["Si", "4e", 0.407, 0.5055, 0.6793], ["O", "4e", 0.0752, 0.6538, 0.0565], ["O", "4e", 0.2415, 0.7369, 0.9067], ["O", "4e", 0.2433, 0.5862, 0.7409], ["O", "4e", 0.2761, 0.0277, 0.7519], ["O", "4e", 0.3195, 0.1717, 0.1729], ["O", "4e", 0.3344, 0.5789, 0.5663], ["O", "4e", 0.4258, 0.1442, 0.4201]], "relaxed_in": "r²SCAN", "starting_structure": "a measured one from the Crystallography Open Database"}, "values": {"mean_charges_e": {"Pr": 2.32, "Si": 3.31, "O": -1.61}, "charges_of_unlike_sites_e": {"Pr1": 2.35, "Pr2": 2.29, "O1": -1.61, "O2": -1.59, "O3": -1.59, "O4": -1.59, "O5": -1.58, "O6": -1.7, "O7": -1.6}, "mean_basin_volumes_Å3": {"Pr": 17.4, "Si": 2.8, "O": 16.1}}, "ground_state": {"method": "r²SCAN", "program": "our DFT code", "energy_above_hull_meV_per_atom": 0, "magnetic_order_without_4f_moments": "none"}, "notes_on_the_results": {"notes": ["The remaining notes are on the crystal's structure and ground state.", "Only estimates put some other structures of this formula higher, so one may still be lower. They rest partly on a stored DFT result in VASP's r²SCAN, shifted by a fit to the scale of our DFT code's r²SCAN, and partly on a structure that a learned potential relaxed, and DFT didn't."]}, "run_times": {"this_property": ["Our DFT code, r²SCAN single point with Bader charges (44 atoms, 60 k-points): 33 s on 16 vCPUs (AMD EPYC)."]}}